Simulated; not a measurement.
{"formula": "Ba6Ca2Ru3TaO18", "space_group": "Cm", "property": "a calculation that gave no result", "of": {"calculation": "a slab", "settings": {"faces": 3, "most_electrons": 3000, "hybrid_electrons": 1650, "states": true, "thickness": 12, "hybrid": true}, "face": "(1 1 -1)", "cut": "2 of 2"}, "method": {"name": "a slab, for the crystal as relaxed in r²SCAN", "program": "dft"}, "notes": ["The remaining notes are on the crystal's structure and ground state.", "The magnetic orders were compared without spin–orbit coupling, which is strong on Ru, and can change which is lowest.", "r²SCAN can choose the wrong magnetic order, or give one to a crystal that really has none."], "caution": "The crystal's structure or ground state is in some doubt; see the notes after the results.", "structure": {"cell": {"a": 10.288, "b": 5.931, "c": 14.692, "beta": 91.18}, "sites": [["Ba", "2a", 0, 0, 0], ["Ba", "2a", 0.0059, 0, 0.6961], ["Ba", "2a", 0.3299, 0, 0.5013], ["Ba", "2a", 0.3372, 0, 0.1903], ["Ba", "2a", 0.6626, 0, 0.3378], ["Ba", "2a", 0.6723, 0, 0.8434], ["Ca", "2a", 0.6689, 0, 0.0904], ["Ca", "2a", 0.6687, 0, 0.5929], ["Ru", "2a", 0.0071, 0, 0.2463], ["Ru", "2a", 0.3301, 0, 0.9331], ["Ru", "2a", 0.3441, 0, 0.7501], ["Ta", "2a", 0.9926, 0, 0.4369], ["O", "2a", 0.1484, 0, 0.3483], ["O", "2a", 0.1878, 0, 0.8324], ["O", "2a", 0.4775, 0, 0.0105], ["O", "2a", 0.5065, 0, 0.6928], ["O", "2a", 0.8231, 0, 0.486], ["O", "2a", 0.861, 0, 0.1671], ["O", "4b", 0.0615, 0.2399, 0.5073], ["O", "4b", 0.0932, 0.2325, 0.1833], ["O", "4b", 0.2448, 0.2333, 0.9951], ["O", "4b", 0.2745, 0.2317, 0.6755], ["O", "4b", 0.4115, 0.2257, 0.8453], ["O", "4b", 0.4261, 0.2756, 0.3328]], "relaxed_in": "r²SCAN", "starting_structure": "a calculated one from the Materials Project"}, "ground_state": {"method": "r²SCAN", "program": "dft", "energy_above_hull_meV_per_atom": 10, "magnetic_order": "antiferromagnetic"}, "notes_on_the_results": {"notes": ["The slab of (1 1 -1) gave no values. A run needed more time or memory than it was given.", "The remaining notes are on the crystal's structure and ground state.", "The crystal's relaxation began in space group P3m1 with 30 atoms in the primitive cell, and didn't keep that symmetry.", "Without a U, the gap in r²SCAN of a compound with moments on an open d shell can be several times too narrow."]}, "run_times": {"this_calculation": ["The learned potential PET-OMat, first guess at the structure, which DFT may not use (60 atoms): 24 s on 4 vCPUs (AMD EPYC).", "The learned potential PET-OMat, screening and relaxations of candidate slabs, 9 runs: from 10 s (at most 96 atoms) to 20 min (at most 200 atoms, 11 faces) on 16 vCPUs (AMD EPYC), summing to 38 min.", "r²SCAN single point, 16 runs (spin-polarised): from 32 min (180 atoms, 8 k-points, cell with vacuum) to 5.0 h (180 atoms, 40 k-points, cell with vacuum) on 32 vCPUs, summing to 22 h.", "r²SCAN single point, 11 runs (spin-polarised): from 2.5 min (60 atoms, 20 k-points) to 39 min (120 atoms, 8 k-points, cell with vacuum) on 16 vCPUs, summing to 2.0 h.", "r²SCAN single point, out of memory (300 atoms, 20 k-points, spin-polarised, cell with vacuum): 13 s on 16 vCPUs (AMD EPYC).", "r²SCAN single point, out of memory (300 atoms, 4 k-points, spin-polarised, cell with vacuum): 5 s on 32 vCPUs (Intel Xeon).", "r²SCAN single point, with its SCF unconverged, 2 runs (300 atoms, 4 k-points, spin-polarised, cell with vacuum): 2.3 to 3.7 h each on 32 vCPUs (Intel Xeon).", "r²SCAN single point, with its SCF unconverged (120 atoms, 8 k-points, spin-polarised, cell with vacuum): 2.2 h on 16 vCPUs (Intel Xeon).", "r²SCAN relaxation in a fixed cell, 4 runs (spin-polarised, cell with vacuum): from 11 min (60 atoms, 6 k-points, 8 steps) to 3.7 h (120 atoms, 12 k-points, 9 steps) on 16 vCPUs, summing to 4.4 h.", "r²SCAN relaxation in a fixed cell, 2 runs (120 atoms, 28 k-points, spin-polarised, cell with vacuum): 47 min (3 steps) and 98 min (10 steps) on 32 vCPUs (AMD EPYC).", "r²SCAN single point with band energies, 2 runs (120 atoms, 60 k-points, bands at 18 k-points, spin-polarised, cell with vacuum): 46 to 87 min each on 32 vCPUs.", "r²SCAN single point with band energies (60 atoms, 10 k-points, bands at 1 k-point, spin-polarised): 1.7 min on 16 vCPUs (AMD EPYC).", "HSE06 single point with band energies (60 atoms, 6 k-points, bands at 4 k-points, spin-polarised): 21 min on 32 vCPUs (AMD EPYC).", "HSE06 single point, 2 runs (60 atoms, 8 k-points, spin-polarised, cell with vacuum): 46 to 78 min each on 32 vCPUs (AMD EPYC).", "Together these used 1273 vCPU-hours."]}}